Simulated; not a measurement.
{"formula": "Ba3GeO4", "space_group": "Pmn2_1", "property": "relaxed structure and formation energy", "method": {"name": "r²SCAN", "program": "dft", "known_error": "On oxides and halides in our tests, it missed measured formation enthalpies by 0.07 eV per atom and volumes by 1% on average. Its competing phases and elements may have used one too. Put on one zero, their energies agreed within 0.13 meV per atom in nine of ten, but about one magnetic run in fifty ended in another state."}, "notes": ["The hull is built from a list of measured and predicted phases of these elements, in the same method. Most of those were relaxed by a learned potential and then loosely by DFT, which in a few left the potential's cell as it was.", "A label such as Ba1 counts that element's sites, in the structure's order.", "The formation energy is relative to bcc Ba, diamond Ge and O₂ molecules.", "Our list of phases has no other structure of this formula, so none was compared.", "The gap in r²SCAN is typically 20 to 30% too narrow, by our tests."], "caution": "Some of these results are doubtful; see the notes after them.", "values": {"formation_energy_eV_per_atom": -2.458, "energy_above_hull_meV_per_atom": 127, "cohesive_energy_eV_per_atom": 5.13, "band_gap_eV": 2.87, "gap_is_direct": true, "least_direct_gap_eV": 2.87, "density_g_per_cm3": 5.58, "volume_Å3_per_atom": 20.41, "magnetic_order": "none", "dimensions_of_bonding": 3, "is_polar": true, "nearest_neighbours_Å": {"Ge–O": 1.8, "Ba–O": 2.57}, "neighbours": {"Ba1": "6 O at 2.57 to 2.86 Å", "Ba2": "6 O at 2.67 to 2.91 Å [BaO₆ octahedron, angles 79 to 111°]", "Ge": "2 O at 1.80 Å (101° apart)", "O1": "1 Ge at 1.80 Å and 4 Ba (1 at 2.77, 1 at 2.86 and 2 at 2.90 Å)", "O2": "1 Ge at 1.80 Å and 4 Ba (1 at 2.77, 1 at 2.85 and 2 at 2.91 Å)", "O3": "5 Ba at 2.57 to 2.76 Å"}, "shortest_distances_of_other_pairs_Å": {"Ba–Ge": 3.63, "Ba–Ba": 3.82}, "lowest_mixture_of_other_formulas": [{"formula": "Ba3GeO5", "space_group": "P4/ncc", "share_of_atoms": 0.675, "formation_energy_eV_per_atom": -2.738, "structure_is_from": "the Materials Project"}, {"formula": "BaO", "space_group": "Fm-3m", "share_of_atoms": 0.25, "formation_energy_eV_per_atom": -2.759, "structure_is_from": "the Materials Project"}, {"formula": "BaGe2", "space_group": "Pnma", "share_of_atoms": 0.075, "formation_energy_eV_per_atom": -0.631, "structure_is_from": "the Materials Project"}], "energy_above_that_mixture_meV_per_atom": 127}, "structure": {"cell": {"a": 11.171, "b": 5.403, "c": 5.411}, "sites": [["Ba", "2a", 0, 0.2522, 0], ["Ba", "4b", 0.2497, 0.2504, 0.5035], ["Ge", "2a", 0, 0.7278, 0.5251], ["O", "2a", 0, 0.3963, 0.4919], ["O", "2a", 0, 0.7602, 0.8564], ["O", "4b", 0.2301, 0.2546, 0.0121]], "relaxed_in": "r²SCAN", "before_relaxation": {"source": "a calculated one from the Alexandria database", "space_group": "Pmn2_1", "cell": {"a": 11.527, "b": 5.457, "c": 5.464}, "sites": [["Ba", "2a", 0, 0.2488, 0], ["Ba", "4b", 0.2499, 0.2519, 0.4995], ["Ge", "2a", 0, 0.7217, 0.5295], ["O", "2a", 0, 0.389, 0.4937], ["O", "2a", 0, 0.7552, 0.862], ["O", "4b", 0.2267, 0.2509, 0.0086]]}}, "notes_on_the_results": {"notes": ["A learned potential took the relaxation's first steps, and DFT finished it. Its relaxation looked for no distortion of lower symmetry, except any that an order of spins or orbitals brings. A separate calculation of its harmonic phonons, in the same method, gave an imaginary mode. That may mean that the crystal would distort at 0 K. These values are for the structure as given.", "Through its 6 O, Ba1 shares edges with 8 Ba, and corners with 4 Ba (Ba–O–Ba 148°). Through its 6 O, Ba2 shares edges with 8 Ba, and corners with 6 Ba (Ba–O–Ba 148 to 171°). That count leaves out Ge.", "No moments survive from a start with parallel spins.", "The band gap is direct, at the zone-boundary point k = (0.5, 0.5, 0.5). Here k is in the reciprocal axes of the conventional cell."]}, "run_times": {"relaxation_and_ground_state": ["The learned potential PET-MAD, first guess at the structure, which DFT may not use (16 atoms): 10 s on 4 vCPUs (Intel Xeon).", "r²SCAN single point, 2 runs (16 atoms): 19 s (36 k-points, spin-polarised) and 38 s (144 k-points) on 4 vCPUs.", "r²SCAN relaxation (16 atoms, 36 k-points, 6 steps): 39 s on 4 vCPUs (Intel Xeon Platinum 8259CL).", "r²SCAN single point with band energies, 3 runs (16 atoms, 36 k-points): from 19 s (bands at 19 k-points) to 36 s (bands at 73 k-points) on 4 vCPUs, summing to 88 s.", "Together these used 13 vCPU-minutes."]}}